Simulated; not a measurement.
{"formula": "CeCu2Si2", "space_group": "I4/mmm", "property": "relaxed structure and ground state", "method": {"name": "PBE+D3", "program": "dft", "in_general": "The crystal is relaxed with density functional theory in a plane-wave PAW code, using PBE+D3, with spin. That is PBE, a GGA functional, with the D3(BJ) correction for dispersion forces. DFT starts from a learned potential's guess (PET-MAD or PET-OMat) where that lies near the starting structure, and from the starting structure too where the guess goes far. A few collinear magnetic orders are tried wherever a moment survives, and the relaxation keeps the starting symmetry unless such an order lowers it. All this is at 0 K, for perfectly ordered crystals, without zero-point energy, spin–orbit coupling or a Hubbard U."}, "notes": ["Ce's 4f electrons are in the valence. Functionals often place such levels poorly, and we haven't tested PBE+D3 on them."], "values": {"volume_Å3_per_atom": 15.73, "density_g_per_cm3": 6.83, "formation_energy_eV_per_atom": -0.592, "band_gap_eV": 0.0, "magnetic_order": "none"}, "structure": {"cell": {"a": 4.025, "c": 9.71}, "sites": [["Ce", "2a", 0, 0, 0], ["Cu", "4d", 0, 0.5, 0.25], ["Si", "4e", 0, 0, 0.3797]], "relaxed_in": "PBE+D3", "starting_structure": "a measured one from the Crystallography Open Database", "before_relaxation": {"space_group": "I4/mmm", "cell": {"a": 4.092, "c": 9.91}, "sites": [["Ce", "2a", 0, 0, 0], ["Cu", "4d", 0, 0.5, 0.25], ["Si", "4e", 0, 0, 0.3794]]}}, "measured": ["Measured at 198 K: a = 4.092 Å and c = 9.910 Å (Cao et al., Crystal Growth & Design, 2011; COD 4500157). The relaxed volume is 5.2% smaller. In the measured cell, the relaxed fractional coordinates put every atom within 0.01 Å of its measured place."], "notes_on_the_results": {"notes": ["Relaxed CeCu₂Si₂: space group I4/mmm, 5 atoms in the primitive cell, 15.73 Å³ per atom, 6.83 g/cm³", "Neighbours: Ce has 8 Si at 3.08 Å and 8 Cu at 3.15 Å [2 more Si at 3.69 Å]. Cu has 4 Si at 2.37 Å, 4 Cu at 2.85 Å and 4 Ce at 3.15 Å. Si has 1 Si at 2.34 Å, 4 Cu at 2.37 Å and 4 Ce at 3.08 Å [1 more Ce at 3.69 Å].", "Formation energy: −0.592 eV per atom, from fcc Ce (space group Fm-3m), fcc Cu (space group Fm-3m) and Si (space group Fd-3m).", "Magnetism: no moments. No lower state came from starting with parallel or opposed spins. The first, coarse run had moments, which died in the relaxation.", "Band gap (PBE+D3): none, so it is a metal. The density of states at the Fermi level, averaged over about 0.1 eV, is 0.72 per eV per atom."]}, "run_times": {"this_calculation": ["PBE+D3 single point, 12 runs: from 2 s (5 atoms, 400 k-points, light settings) to 2.5 min (10 atoms, 256 k-points, spin-polarised, light settings) on 4 vCPUs, summing to 6.2 min.", "PBE+D3 single point (10 atoms, 196 k-points, spin-polarised, light settings): 28 s on 16 vCPUs (AMD EPYC).", "PBE+D3 relaxation, 2 runs (5 atoms, 512 k-points, spin-polarised, 5 steps): 45 to 48 s each on 4 vCPUs (AMD EPYC).", "PBE+D3 single point with band energies (5 atoms, 576 k-points, bands at 284 k-points): 6 s on 4 vCPUs (AMD EPYC).", "s-dftd3, D3 dispersion energies at several volumes (5 atoms): 1 s on 4 vCPUs (Intel Xeon).", "Together these used 39 vCPU-minutes."]}}